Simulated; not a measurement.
{"property": "formation energy and charge levels of a defect in a 2D semiconductor or insulator", "host": "monolayer WS₂ (2H)", "formula": "WS2", "defect": "Sn on a site of S", "symbol": "Sn_S", "series": ["Atoms on a site of S, in monolayer WS₂, with what is put in changing", "Monolayers with Sn on the site of an anion, with the host changing"], "method": "Plane-wave PAW DFT in our DFT code, on a free-standing monolayer that repeats only in its plane, with no symmetry and no vibrations. r²SCAN+rVV10 made 64 rough relaxations in a cell of 48 sites at one k-point, from different sites, remade bonds, random moves and net spins, and from the lowest neutral shapes among 120 relaxations in the learned potential PET-MAD and in another. r²SCAN+rVV10 relaxed the lowest few at each charge in the main cell of 108 sites at Γ, and HSE06, which has no dispersion here, relaxed the lowest few of those, and each charge's shape at the next. r²SCAN+rVV10 also tried HSE06's lowest. rev-vdW-DF2 relaxed only r²SCAN+rVV10's lowest, or failing that HSE06's. Each of these three functionals has its own lattice, which is held. Forces were brought under 0.025 eV/Å. The charges from −2 to +2 were tried. The screened hybrid is a single point on HSE06's structure. It is r²SCAN with a share of exact exchange that follows the sheet's calculated screening, from 7% at short range to 100% at long range. Spin–orbit coupling is only in the values that name it, which are single points with any moment along the normal. Each listed charge's lowest state in the main cell was tested by our DFT code's search for lower electronic states. A charged cell is corrected to a lone defect by our own form of the dielectric-slab correction (after Komsa and others, Phys. Rev. X 4, 031044), with r²SCAN+rVV10's static polarisabilities and the far atoms' potentials.", "lab_check_and_known_error": "This kind missed its lab check for levels, sites and ionisation energies, and passed it for the type of doping. The levels were measured by tunnelling in Mo and W dichalcogenides on substrates, while these sheets are free, and are themselves uncertain by 0.1 to 0.35 eV. With spin–orbit shifts added, HSE06's one-electron levels missed 21 measured depths by 0.30 eV on average (14% of the gap, against a mark of 10%), mostly by being shallower, and ordered 87% of clearly different pairs rightly. Its charge transition levels missed 12 by 0.29 eV (15%), the screened hybrid's by 0.27 (14%), and both ordered only 55% rightly. HSE06 had the measured type of doping in 24 of 26 cases, and the site, shape or spin in 10 of 14, some of them measured on thicker crystals, and two hosts' ionisation energies missed by 3% on average. Before doubtful measurements were set aside those were 25 of 29, 10 of 15 and, for three hosts, 6%. No formation energy was checked against a measurement. In r²SCAN+rVV10, and mostly in Mo and W dichalcogenides, a cell about twice as large moved formation energies and levels by 0.02 eV on average (under 1% of the mean energy or gap), though a shallow carrier's can move by 0.2. In that functional VASP repeated 49 formation energies to 0.02 eV on average (0.7% of their mean size), and 99 levels to under 0.01 eV (0.3% of the gap). In 59 cases from across this kind, a search with three times the starts found an HSE06 state that was over 0.1 eV lower (4% of a typical gap) at 10 of 195 charges, by up to 0.85 eV, though at none in a Mo or W dichalcogenide.", "definitions": "A defect counts as named while its guests stay near their sites and no other atom leaves its own by most of a bond. Other defects of the same atoms, such as swaps, weren't searched in full. Charge transition levels are thermodynamic, between the lowest shapes and spins found at each charge, and include the weakly screened energy of charging a sheet in vacuum. Of the band gaps, only the screened hybrid's and G₀W₀'s have that energy too, so a level just beyond another method's edge (a negative depth) can be inside a free sheet's gap. The screened hybrid's depths can be a few tenths of an eV too large, as its gap is mostly wider than G₀W₀'s and lacks spin–orbit coupling. A substrate or a dielectric would narrow the gap, and make donors and acceptors shallower. A carrier spreads over the cell if its mean weight on the outer half of the atoms is over 60% of that on all. A charge that is only such a carrier isn't counted, and a method that doesn't hold a charge has no value for its levels. A defect that is positive at mid-gap acts as a donor, and one that is negative as an acceptor, while a neutral one may still be a deep trap. There two charges are given where a level lies within 0.1 eV, and a neutral defect's spread carrier counts as given up. The screening length is 2π times the in-plane polarisability. One-electron levels are Kohn–Sham eigenvalues above that method's valence band, aligned by the far atoms with no charge correction. They're among the ten bands on either side of the last filled one, less those that spread over the cell. Without spin or spin–orbit coupling each holds two electrons. HSE06's solid reservoirs have r²SCAN+rVV10's cells, which are scaled to its own minimum unless they hold layers, chains or molecules. In a limit that is rich in one of the host's elements, the monolayer sets the other's, and no further compound is considered. A method in which the monolayer is unstable against its elements has no such limits. Heights count from the bent sheet, and nearest atoms are in Å from the defect's middle, with z along the normal. Moments are Hirshfeld's. A small v is a vacancy.", "notes": ["In HSE06 the level to the charge +2 lies well inside the valence band, and isn't listed."], "host_values": {"lattice_constants_Å": {"HSE06": [3.159], "r²SCAN+rVV10": [3.17], "rev-vdW-DF2": [3.173]}, "bonds_in_HSE06_Å": {"W–S": [2.4]}, "band_gap_eV": {"HSE06": 2.36, "screened hybrid": 2.93, "r²SCAN+rVV10": 1.97, "rev-vdW-DF2": 1.86, "r²SCAN+rVV10 with spin–orbit coupling": 1.71, "G₀W₀ from r²SCAN, on HSE06's structure": 2.7}, "valence_band_from_the_vacuum_eV": {"HSE06": -6.11, "screened hybrid": -6.43, "r²SCAN+rVV10": -5.95, "rev-vdW-DF2": -5.93, "r²SCAN+rVV10 with spin–orbit coupling": -5.72}, "static_screening_length_in_r²SCAN+rVV10_Å": 37.7, "formation_energy_eV_per_formula_unit": {"HSE06": -2.74, "r²SCAN+rVV10": -2.55, "rev-vdW-DF2": -2.49}}, "formation_energy_when_neutral_eV": {"from α-Sn and α-S": {"HSE06": 3.5, "r²SCAN+rVV10": 3.48, "rev-vdW-DF2": 3.24}, "on the two limits": "They are lower bounds, since a guest's own compounds with the host's elements may form first, which can raise them by several eV.", "W-rich, with Sn from α-Sn": {"HSE06": 2.13, "r²SCAN+rVV10": 2.2, "rev-vdW-DF2": 2.0}, "S-rich, with Sn from α-Sn": {"HSE06": 3.5, "r²SCAN+rVV10": 3.48, "rev-vdW-DF2": 3.24}}, "charge_with_the_Fermi_level_at_mid_gap": {"HSE06": "0", "screened hybrid": "0", "r²SCAN+rVV10": "0", "rev-vdW-DF2": "0"}, "charges_stable_within_the_gap": {"HSE06": [1, 0, -1], "screened hybrid": [1, 0, -1]}, "charge_transition_levels": [{"transition": "(+1/0)", "from_the_vacuum_eV": {"HSE06": -5.76, "screened hybrid": -5.79, "r²SCAN+rVV10": -5.78, "rev-vdW-DF2": -5.75, "r²SCAN+rVV10 with spin–orbit coupling": -5.76}, "above_the_valence_band_eV": {"HSE06": 0.36, "screened hybrid": 0.64, "r²SCAN+rVV10": 0.17, "rev-vdW-DF2": 0.18, "r²SCAN+rVV10 with spin–orbit coupling": -0.03}, "below_the_conduction_band_eV": {"HSE06": 2.01, "screened hybrid": 2.29, "r²SCAN+rVV10": 1.8, "rev-vdW-DF2": 1.68, "r²SCAN+rVV10 with spin–orbit coupling": 1.74}}, {"transition": "(0/-1)", "from_the_vacuum_eV": {"HSE06": -4.52, "screened hybrid": -4.54, "r²SCAN+rVV10": -4.57, "rev-vdW-DF2": -4.65, "r²SCAN+rVV10 with spin–orbit coupling": -4.56}, "above_the_valence_band_eV": {"HSE06": 1.59, "screened hybrid": 1.89, "r²SCAN+rVV10": 1.38, "rev-vdW-DF2": 1.28, "r²SCAN+rVV10 with spin–orbit coupling": 1.16}, "below_the_conduction_band_eV": {"HSE06": 0.77, "screened hybrid": 1.04, "r²SCAN+rVV10": 0.59, "rev-vdW-DF2": 0.59, "r²SCAN+rVV10 with spin–orbit coupling": 0.55}}, {"transition": "(-1/-2)", "from_the_vacuum_eV": {"HSE06": -3.48, "screened hybrid": -3.5, "r²SCAN+rVV10": -3.53, "rev-vdW-DF2": -3.61, "r²SCAN+rVV10 with spin–orbit coupling": -3.53}, "above_the_valence_band_eV": {"HSE06": 2.63, "screened hybrid": 2.93, "r²SCAN+rVV10": 2.42, "rev-vdW-DF2": 2.32, "r²SCAN+rVV10 with spin–orbit coupling": 2.19}, "below_the_conduction_band_eV": {"HSE06": -0.27, "screened hybrid": -0.01, "r²SCAN+rVV10": -0.45, "rev-vdW-DF2": -0.46, "r²SCAN+rVV10 with spin–orbit coupling": -0.48}}], "agreement_of_the_methods": "HSE06, r²SCAN+rVV10 and rev-vdW-DF2 agree on the sign of the formation energy from the elements, and span 0.26 eV, or 7% of the largest. HSE06, screened hybrid, r²SCAN+rVV10 and rev-vdW-DF2 agree on its charge at mid-gap. From the vacuum, the 4 functionals' (+1/0) levels span 0.04 eV, or 2% of HSE06's gap. From the vacuum, the 4 functionals' (0/-1) levels span 0.13 eV, or 6% of HSE06's gap. From the vacuum, the 4 functionals' (-1/-2) levels span 0.13 eV, or 6% of HSE06's gap.", "states": [{"charge": 1, "method": "HSE06", "net_spin_μB": 1, "structure": "One Sn lies 0.90 Å outwards and 0.07 Å sideways from a site of S, with 3 W at 3.06 and 3.08 (×2) Å.", "largest_moments_μB": ["W 0.37", "Sn 0.16", "W 0.09", "W 0.07"], "Bader_charges_e": ["Sn +0.68"], "one_electron_levels_in_the_gap_eV": {"HSE06": ["0.25: up, filled, 56% on W, 31% on S, 14% on Sn", "1.05: up, empty, 52% on W, 30% on S, 18% on Sn", "1.14 (×2): down, empty, 52% on W, 30% on S, 18% on Sn"], "r²SCAN+rVV10 with spin–orbit coupling": ["0.08: filled", "0.47: empty", "0.54 (×2): empty"]}, "charge_correction_eV": 0.83, "nearest_atoms": ["Sn 0.00 0.00 2.39", "W 1.61 0.80 -0.11", "W 0.12 -1.79 -0.11", "W -1.51 0.88 -0.12", "S 1.58 2.60 1.51", "S -1.46 -2.67 1.51", "S 3.17 -0.07 1.50", "S 1.65 -2.71 1.50", "S -3.05 -0.02 1.50", "S -1.51 2.66 1.50", "S 0.05 -0.03 -1.69"]}, {"charge": 0, "method": "HSE06", "net_spin_μB": 2, "structure": "One Sn lies 0.78 Å outwards from a site of S, with 3 W at 2.98 Å.", "largest_moments_μB": ["W 0.37", "W 0.37", "W 0.37", "Sn 0.33"], "Bader_charges_e": ["Sn +0.53"], "one_electron_levels_in_the_gap_eV": {"HSE06": ["0.43 (×2): up, filled, 55% on W, 30% on S, 15% on Sn", "1.46 (×2): down, empty, 53% on W, 28% on S, 19% on Sn"], "r²SCAN+rVV10 with spin–orbit coupling": ["0.25 (×2): filled", "0.84 (×2): empty"]}, "nearest_atoms": ["Sn 0.00 0.00 2.31", "W 0.00 -1.81 -0.06", "W -1.57 0.90 -0.06", "W 1.56 0.90 -0.06", "S 3.12 0.00 1.53", "S -1.56 -2.70 1.53", "S -1.56 2.70 1.53", "S 1.56 -2.70 1.53", "S 1.56 2.70 1.53", "S -3.12 0.00 1.53", "S 0.00 0.00 -1.61"], "next_states_found": [{"higher_by_eV": {"HSE06": 0.11}, "net_spin_μB": 0, "structure": "One Sn lies 0.79 Å outwards from a site of S, with 3 W at 2.96 and 3.00 (×2) Å. Its moments are opposed (a broken-symmetry state), so this isn't a true gap between multiplets."}]}, {"charge": -1, "method": "HSE06", "net_spin_μB": 1, "structure": "One Sn lies 0.69 Å outwards and 0.05 Å sideways from a site of S, with 3 W at 2.89 and 2.92 (×2) Å.", "largest_moments_μB": ["W 0.31", "W 0.27", "Sn 0.16"], "Bader_charges_e": ["Sn +0.39"], "one_electron_levels_in_the_gap_eV": {"HSE06": ["0.77: up, filled, 55% on W, 30% on S, 16% on Sn", "0.81: up, filled, 55% on W, 28% on S, 17% on Sn", "0.94: down, filled, 54% on W, 28% on S, 17% on Sn", "1.73: down, empty, 54% on W, 28% on S, 18% on Sn"], "r²SCAN+rVV10 with spin–orbit coupling": ["0.56: filled", "0.62: filled", "0.71: filled", "1.09: empty"]}, "charge_correction_eV": 0.79, "nearest_atoms": ["Sn 0.00 0.00 2.24", "W -0.09 -1.83 -0.03", "W -1.64 0.83 -0.03", "W 1.56 0.89 -0.03", "S 1.51 -2.72 1.55", "S -1.60 2.65 1.55", "S -0.04 -0.02 -1.56", "S -1.64 -2.75 1.55", "S 1.55 2.69 1.55", "S -3.20 -0.06 1.55", "S 3.12 -0.02 1.55"]}, {"charge": -2, "method": "HSE06", "net_spin_μB": 0, "structure": "One Sn lies 0.61 Å outwards from a site of S, with 3 W at 2.85 Å.", "Bader_charges_e": ["Sn +0.25"], "one_electron_levels_in_the_gap_eV": {"HSE06": ["0.09: filled, 56% on W, 43% on S", "0.47: filled, 53% on Sn, 31% on W, 16% on S", "1.17 (×2): filled, 55% on W, 28% on S, 17% on Sn"], "r²SCAN+rVV10 with spin–orbit coupling": ["0.23 (×2): filled", "0.94 (×4): filled"]}, "charge_correction_eV": 3.23, "nearest_atoms": ["Sn 0.00 0.00 2.18", "W 0.00 -1.84 0.01", "W -1.60 0.92 0.01", "W 1.60 0.92 0.01", "S 0.00 0.00 -1.50", "S 1.58 -2.73 1.57", "S 3.16 0.00 1.57", "S 1.58 2.73 1.57", "S -3.16 0.00 1.57", "S -1.58 -2.73 1.57", "S -1.58 2.73 1.57"]}], "run_times": ["r²SCAN+rVV10 single point in our DFT code (48 atoms): 13 s on 4 vCPUs (AMD EPYC).", "r²SCAN+rVV10 rough relaxations of the search, up to eight in turn, in our DFT code, 15 runs (48 atoms): 47 to 876 s each on 4 vCPUs (AMD EPYC, Intel Xeon).", "relaxations with a learned potential, and not DFT (48 atoms): 10 s on one shared H100.", "relaxations with the learned potential PET-MAD, and not DFT (48 atoms): 80 s on 16 vCPUs (AMD EPYC).", "r²SCAN+rVV10 single point in our DFT code, 7 runs (108 atoms): 21 to 72 s each on 16 vCPUs (AMD EPYC).", "r²SCAN+rVV10 relaxation in our DFT code, 9 runs (108 atoms): 42 to 293 s each on 16 vCPUs (AMD EPYC).", "HSE06 single point in our DFT code (108 atoms): 15 s on one H200.", "HSE06 relaxation in our DFT code (108 atoms): 14 s on one H100.", "HSE06 relaxation in our DFT code, 11 runs (108 atoms): 11 to 24 s each on one H200.", "HSE06 search for a lower electronic state in our DFT code, 5 runs (108 atoms): 28 to 40 s each on one H200.", "r²SCAN+rVV10 search for a lower electronic state in our DFT code, 7 runs (108 atoms): 191 to 879 s each on 16 vCPUs (AMD EPYC, Intel Xeon).", "screened hybrid single point in our DFT code (108 atoms): 20 s on one H200.", "screened hybrid single point with a search for a lower electronic state in our DFT code, 5 runs (108 atoms): 37 to 81 s each on one H200.", "rev-vdW-DF2 single point in our DFT code (108 atoms): 19 s on 16 vCPUs (AMD EPYC).", "rev-vdW-DF2 relaxation with a search for a lower electronic state in our DFT code, 5 runs (108 atoms): 48 to 201 s each on 16 vCPUs (AMD EPYC, Intel Xeon).", "r²SCAN+rVV10 spin–orbit single point in our DFT code (108 atoms): 9 s on one H200.", "r²SCAN+rVV10 spin–orbit single point with a search for a lower electronic state in our DFT code, 5 runs (108 atoms): 15 to 31 s each on one H200."]}